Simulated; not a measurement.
{"formula": "V5S4", "space_group": "I4/m", "property": "Bader charges", "method": {"name": "r²SCAN, with Bader's analysis of the density", "program": "our DFT code", "known_error": "In our tests on over 100 crystals, our DFT code's and VASP's mean charges of an element differed by 0.01 e in the median, and by about 0.3 e at most, in perchlorates, where our DFT code's match a calculation with all the electrons."}, "notes": ["Sites are numbered by element in the order of the structure's list, and are given only where an element's atoms differ by 0.05 e or more.", "A Bader charge is not an oxidation state: in a salt it's usually smaller, and in an alloy it also counts how the atoms share the space.", "Our own script averages the atoms' charges, and gives any maximum of the density on a bond between two like atoms of a non-metal or metalloid to those atoms.", "Electrons between the atoms, as in an electride, count as an atom's unless the density has a maximum there.", "The remaining notes are on the crystal's structure and ground state.", "r²SCAN can give a metal moments that are too large, or that the real one lacks, and can choose the wrong order."], "structure": {"cell": {"a": 9.061, "c": 3.248}, "sites": [["V", "2a", 0, 0, 0], ["V", "8h", 0.3017, 0.3798, 0], ["S", "8h", 0.0641, 0.2697, 0]], "relaxed_in": "r²SCAN", "starting_structure": "a measured one from the Crystallography Open Database"}, "values": {"mean_charges_e": {"V": 1.0, "S": -1.25}, "charges_of_unlike_sites_e": {"V1": 0.63, "V2": 1.09}, "mean_basin_volumes_Å3": {"V": 10.3, "S": 20.5}}, "ground_state": {"method": "r²SCAN", "program": "our DFT code", "energy_above_hull_meV_per_atom": 96, "magnetic_order": "antiferromagnetic"}, "run_times": {"this_property": ["Our DFT code, r²SCAN single point with Bader charges (18 atoms, 324 k-points, spin-polarised): 30 s on 16 vCPUs (AMD EPYC)."]}}